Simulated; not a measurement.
{"formula": "Ta7V6", "space_group": "R-3m", "property": "relaxed structure and formation energy", "method": {"name": "r²SCAN", "program": "dft", "known_error": "On alloys and other crystals with few anions or none in our tests, it missed measured formation enthalpies by 0.05 eV per atom and volumes by 1.5% on average. Its competing phases and elements may have used any of our builds. Put on one zero, their energies agreed within 0.13 meV per atom in nine of ten, but about one magnetic run in fifty ended in another state."}, "notes": ["A learned potential took the relaxation's first steps, and DFT finished it. No distortion of lower symmetry was looked for, except any that an order of spins or orbitals brings, so the crystal may be unstable against one.", "The values with spin–orbit coupling rest on a further run, with no atom moved. All the others leave it out.", "The hull is built from a list of measured and predicted phases of these elements, in the same method. Most of those were relaxed by a learned potential and then loosely by DFT, which in a few left the potential's cell as it was.", "In our tests the cohesive energies of 22 transition metals missed by 0.4 eV per atom on average, and a compound carries its elements' errors in proportion.", "The states at the Fermi level are averaged over about 0.1 eV.", "A label such as Ta1 counts that element's sites, in the structure's order.", "The formation energy is relative to bcc Ta and bcc V.", "Our list of phases has no other structure of this formula, so none was compared."], "values": {"formation_energy_eV_per_atom": -0.059, "energy_above_hull_meV_per_atom": 38, "cohesive_energy_eV_per_atom": 6.5, "band_gap_eV": 0.0, "states_at_fermi_level_per_eV_per_atom": 1.09, "unenhanced_sommerfeld_coefficient_mJ_per_K2_per_mol_of_atoms": 2.56, "density_g_per_cm3": 12.56, "volume_Å3_per_atom": 16.0, "magnetic_order": "none", "formation_energy_with_spin_orbit_eV_per_atom": -0.068, "band_gap_with_spin_orbit_eV": 0.0, "states_at_fermi_level_with_spin_orbit_per_eV_per_atom": 0.99, "dimensions_of_bonding": 3, "is_polar": false, "nearest_neighbours_Å": {"V–V": 2.48, "Ta–Ta": 2.55, "Ta–V": 2.61}, "neighbours": {"Ta1": "6 V at 2.61 Å and 6 Ta at 2.97 Å [icosahedron]", "Ta2": "6 V (3 at 2.91 and 3 at 2.97 Å) and 9 Ta (3 at 2.92, 3 at 3.18 and 3 at 3.19 Å)", "Ta3": "7 Ta (1 at 2.90, 3 at 2.97 and 3 at 3.10 Å) and 9 V (6 at 3.00 and 3 at 3.03 Å)", "Ta4": "8 Ta (1 at 2.55 and 7 at 2.90 to 3.19 Å) and 6 V at 2.83 Å", "V": "4 V (2 at 2.48 and 2 at 2.57 Å) and 8 Ta at 2.61 to 3.03 Å [icosahedron]"}, "lowest_mixture_of_other_formulas": [{"formula": "TaV2", "space_group": "P6_3/mmc", "share_of_atoms": 0.692, "formation_energy_eV_per_atom": -0.136, "structure_is_by_analogy": true}, {"formula": "Ta", "space_group": "P-42_1m", "share_of_atoms": 0.308, "formation_energy_eV_per_atom": -0.01, "lies_below_the_elements_reference": true, "structure_is_from": "the Materials Project"}], "energy_above_that_mixture_meV_per_atom": 38}, "structure": {"cell": {"a": 5.056, "c": 28.184}, "sites": [["Ta", "3a", 0, 0, 0], ["Ta", "6c", 0, 0, 0.1674], ["Ta", "6c", 0, 0, 0.352], ["Ta", "6c", 0, 0, 0.4548], ["V", "18h", 0.1637, 0.8363, 0.7429]], "relaxed_in": "r²SCAN", "before_relaxation": {"source": "a calculated one from the Open Quantum Materials Database", "space_group": "R-3m", "cell": {"a": 5.047, "c": 28.454}, "sites": [["Ta", "3a", 0, 0, 0], ["Ta", "6c", 0, 0, 0.1673], ["Ta", "6c", 0, 0, 0.3517], ["Ta", "6c", 0, 0, 0.4545], ["V", "18h", 0.1633, 0.8367, 0.743]]}}, "notes_on_the_results": {"notes": ["The TaV₂ in the mixture lies 15 meV per atom below a measured form, which is in space group Fd-3m (COD 1527465).", "The relaxed crystal is itself among the listed phases, one from OQMD.", "No lower state came from starting with parallel or opposed spins."]}, "run_times": {"relaxation_and_ground_state": ["The learned potential PET-OMat, first guess at the structure, which DFT may not use (13 atoms): 8 s on 4 vCPUs (Intel Xeon).", "r²SCAN single point, 21 runs: from 6 s (13 atoms, 200 k-points, light settings) to 87 s (13 atoms, 196 k-points, spin-polarised, light settings) on 4 vCPUs, summing to 9.4 min.", "r²SCAN relaxation (13 atoms, 242 k-points, 5 steps): 17 s on 4 vCPUs (AMD EPYC 9R45).", "r²SCAN single point with band energies (13 atoms, 256 k-points, bands at 150 k-points): 23 s on 4 vCPUs (AMD EPYC).", "r²SCAN single point with density of states (13 atoms, 100 k-points, 800-point k-mesh for the density of states): 8 s on 16 vCPUs (AMD EPYC).", "r²SCAN+SOC single point with density of states (13 atoms, 100 k-points, 800-point k-mesh for the density of states): 46 s on 4 vCPUs (Intel Xeon 6975P-C).", "Together these used 46 vCPU-minutes."]}}